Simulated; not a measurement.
{"formula": "Li2GaAlSe4", "space_group": "I-4", "property": "refractive index and optical absorption", "method": {"name": "r²SCAN by independent particles, moved to HSE06's gap, without excitons, local fields, phonons or spin–orbit coupling", "program": "dft", "known_error": "In our tests on 54 crystals with direct gaps over 1.2 eV, it missed the refractive index measured below the gap by 3% on average, while Abbe numbers were about a quarter too high, and absorption near the edge was often only half the measured."}, "notes": ["The onsets share the error of HSE06's gap. In our tests on 150 semiconductors to which it gave 1 to 4 eV, HSE06 missed the measured gap by 0.3 eV on average, and was up to about 1 eV too narrow in ionic ones.", "The remaining notes are on the crystal's structure and ground state.", "The gap in r²SCAN is typically 20 to 30% too narrow, by our tests."], "caution": "Some of these results are doubtful; see the notes after them.", "structure": {"cell": {"a": 5.876, "c": 10.784}, "sites": [["Li", "2a", 0, 0, 0], ["Li", "2c", 0, 0.5, 0.25], ["Ga", "2b", 0, 0, 0.5], ["Al", "2d", 0, 0.5, 0.75], ["Se", "8g", 0.2289, 0.2508, 0.6262]], "relaxed_in": "r²SCAN", "starting_structure": "a calculated one from the Open Quantum Materials Database"}, "values": {"refractive_index_at_long_wavelengths": 2.24, "electronic_permittivity": 5.03, "refractive_index_at_589_nm": 2.35, "refractive_index_at_589_nm_by_polarisation": {"across c": 2.34, "along c": 2.37}, "birefringence_at_long_wavelengths": 0.014, "birefringence_at_589_nm": 0.025, "abbe_number": 16, "onset_of_direct_absorption_at_1_per_μm_eV": 3.69, "onset_above_band_gap_eV": 0.09, "onset_of_direct_absorption_at_10_per_μm_eV": 4.08, "direct_absorption_at_589_nm_per_μm": 0, "efficiency_of_an_ideal_solar_cell_0.5_μm_thick_by_direct_absorption_percent": 0.6}, "ground_state": {"method": "r²SCAN", "program": "dft", "energy_above_hull_meV_per_atom": 1, "magnetic_order": "none"}, "notes_on_the_results": {"notes": ["Every transition is moved up by 0.46 eV, which makes the least direct gap 3.59 eV, as in HSE06. That is also its band gap.", "The transition across r²SCAN's least direct gap, at Γ, is allowed: its Kane energy 2|p|²/m is 3.49 eV, as a mean over polarisations (0.00 across c and 10 along c).", "Some polarisation reaches 1 per μm at 3.61 eV, and at 3.79 eV all of them do, a spread of 0.18 eV. By axis, it is first reached at 3.79 eV across c and 3.61 eV along c.", "Up to 11 eV, the mean ε₂, smoothed by 0.1 eV, has peaks of 4.7 at 4.4 eV and 9.6 at 6.5 eV.", "Spin–orbit coupling, which is left out, narrows the band gap by 0.08 eV, and may move the onsets by as much."]}, "run_times": {"this_property": ["HSE06 single point with band energies (8 atoms, 32 k-points, bands at 4 k-points): 14 s on 16 vCPUs (Intel Xeon).", "r²SCAN single point with independent-particle optics (8 atoms, 5×5×5 k-mesh, 78 bands, k·p interpolation between the k-points): 38 s on 4 vCPUs (Intel Xeon).", "r²SCAN single point with independent-particle optics (8 atoms, 5×5×5 k-mesh, 1 k-point for the optics, 17 empty bands): 22 s on 4 vCPUs (Intel Xeon).", "Together these used 7.7 vCPU-minutes."]}}